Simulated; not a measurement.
{"formula": "NaGaTa(PO4)3", "space_group": "R3c", "property": "Bader charges", "method": {"name": "r²SCAN, with Bader's analysis of the density", "program": "our DFT code", "known_error": "In our tests on over 100 crystals, our DFT code's and VASP's mean charges of an element differed by 0.01 e in the median, and by about 0.3 e at most, in perchlorates, where our DFT code's match a calculation with all the electrons."}, "notes": ["Sites are numbered by element in the order of the structure's list, and are given only where an element's atoms differ by 0.05 e or more.", "A Bader charge is not an oxidation state: in a salt it's usually smaller, and in an alloy it also counts how the atoms share the space.", "Our own script averages the atoms' charges, and gives any maximum of the density on a bond between two like atoms of a non-metal or metalloid to those atoms.", "The values leave out spin–orbit coupling.", "The remaining notes are on the crystal's structure and ground state.", "In a wide-gap oxide of Ti, V, Nb, Ta, Mo or W, the gap in r²SCAN is typically 0 to 15% below the measured edge of absorption, by our tests."], "structure": {"cell": {"a": 8.571, "c": 21.9}, "sites": [["Na", "6a", 0, 0, 0.0019], ["Ga", "6a", 0, 0, 0.1421], ["Ta", "6a", 0, 0, 0.3536], ["P", "18b", 0.0097, 0.2929, 0.2448], ["O", "18b", 0.0258, 0.1941, 0.909], ["O", "18b", 0.0244, 0.2018, 0.1883], ["O", "18b", 0.1555, 0.4716, 0.9697], ["O", "18b", 0.1709, 0.4789, 0.2509]], "relaxed_in": "r²SCAN", "starting_structure": "a calculated one from the Materials Project"}, "values": {"mean_charges_e": {"Na": 0.91, "Ga": 2.19, "Ta": 3.16, "P": 3.91, "O": -1.5}, "charges_of_unlike_sites_e": {"O1": -1.47, "O2": -1.53, "O3": -1.46, "O4": -1.54}, "mean_basin_volumes_Å3": {"Na": 9.5, "Ga": 6.6, "Ta": 8.9, "P": 2.8, "O": 16.2}}, "ground_state": {"method": "r²SCAN", "program": "our DFT code", "energy_above_hull_meV_per_atom": 2, "magnetic_order": "none"}, "run_times": {"this_property": ["Our DFT code, r²SCAN single point with Bader charges (36 atoms, 108 k-points): 38 s on 16 vCPUs (Intel Xeon)."]}}